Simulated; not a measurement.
{"formula": "CeNbO4", "space_group": "C2/c", "property": "phonon spectrum", "method": {"name": "harmonic phonons by finite displacements in r²SCAN+U", "program": "The DFT code for the forces and phonopy 4.13 for the interpolation, with our own scripts for the force constants and sums", "known_error": "In our tests of r²SCAN on magnetic insulators, mostly with a U, the highest optical frequency at Γ, without any longitudinal shift, was typically 1% from the measured one and at worst 35% (17 crystals), and the entropy, which lacks the spins' part, up to 22% too low (4)."}, "notes": ["The force constants are from frozen waves at 6 distinct wavevectors, on a superlattice that is at least 10 Å across.", "The LO–TO splitting is from Born charges and ε∞ found by perturbation theory with PBEsol+U, on the crystal as relaxed in PBEsol+U, with a U of 4 eV on Ce, so the longitudinal modes and the highest frequency are less sure than the rest.", "The optical frequencies at Γ are without the shift of the longitudinal modes.", "The sums over the modes are given whether or not the crystal survives to each temperature, and leave out anharmonicity, thermal expansion and the spins' part.", "An instability between the calculated wavevectors could be missed, as could a weak one to a uniform strain.", "The Debye temperature is that of a Debye spectrum with the same mean frequency, and can lie far from the usual one, which rests on the sound waves.", "The dispersion's lines are in the reciprocal axes of the conventional cell, and run from Γ up to the wave that doubles the primitive cell. A point with * is interpolated, which is least sure for the lowest branches, and can make a real mode imaginary. At ζ = 0 the longitudinal modes have their shift for that direction.", "Wavevectors q are in the reciprocal axes of the conventional cell. After ≡ comes the shortest equivalent one.", "The remaining notes are on the crystal's structure and ground state.", "In our tests on UO₂, CeO₂ and CeF₃, the gap in r²SCAN+U was about 1 to 3 eV too narrow (against the measured gaps in Chen and Kaltsoyannis, J. Phys. Chem. C 126, 11426, 2022; Lukens et al., Chemical Science, 2023; and Itoh et al., Journal of Luminescence, 2009).", "r²SCAN+U can choose the wrong magnetic order, or give one to a crystal that really has none."], "caution": "The crystal's structure or ground state is in some doubt; see the notes after the results.", "values": {"has_imaginary_modes": false, "highest_frequency_cm-1": 817, "optical_frequencies_at_gamma_cm-1": [99, 105, 108, 115, 150, 159, 167, 167, 173, 192, 201, 219, 223, 257, 280, 305, 316, 322, 338, 341, 391, 396, 416, 420, 498, 577, 618, 620, 640, 659, 662, 785, 798], "highest_longitudinal_frequency_at_gamma_cm-1": 814, "frequencies_at_zone_boundary_cm-1": {"q = (1/2, 1/2, 0)": [54, 89, 102, 108, 113, 130, 130, 140, 156, 167, 174, 178, 188, 203, 217, 219, 259, 288, 292, 328, 341, 345, 367, 396, 404, 406, 436, 451, 602, 621, 626, 631, 698, 767, 795, 800], "q = (1, 0, 0) ≡ (0, 1, 0)": [56, 70, 79, 87, 97, 110, 121, 135, 143, 149, 154, 176, 185, 208, 230, 230, 233, 286, 308, 309, 348, 378, 389, 390, 397, 399, 433, 472, 577, 619, 651, 660, 694, 717, 796, 814], "q = (1/2, 1/2, 1/2)": [67, 89, 96, 103, 122, 123, 150, 153, 160, 172, 174, 188, 200, 203, 223, 246, 279, 300, 300, 310, 348, 350, 358, 399, 405, 407, 424, 441, 598, 608, 630, 643, 674, 783, 785, 817], "q = (0, 0, 1/2)": [77, 77, 103, 103, 119, 119, 139, 139, 183, 183, 193, 193, 201, 201, 241, 241, 290, 290, 303, 303, 339, 339, 360, 360, 410, 410, 435, 435, 601, 601, 653, 653, 713, 713, 793, 793], "q = (1, 0, 1/2)": [83, 83, 86, 86, 119, 119, 138, 138, 183, 183, 185, 185, 201, 201, 227, 227, 288, 288, 310, 310, 339, 339, 383, 383, 410, 410, 435, 435, 607, 607, 635, 635, 716, 716, 798, 798]}, "dispersion_cm-1": {"(ζ, 0, 0)": {"ζ = 0": [0, 0, 0, 101, 105, 108, 115, 150, 164, 167, 173, 177, 201, 219, 223, 240, 257, 280, 316, 322, 331, 338, 359, 391, 396, 416, 420, 498, 606, 618, 620, 659, 662, 767, 785, 798], "ζ = 1/2*": [61, 76, 96, 116, 121, 122, 137, 140, 151, 166, 175, 177, 197, 199, 209, 237, 239, 287, 292, 331, 335, 364, 378, 382, 400, 406, 436, 448, 608, 612, 630, 630, 705, 761, 792, 802], "ζ = 1": [56, 70, 79, 87, 97, 110, 121, 135, 143, 149, 154, 176, 185, 208, 230, 230, 233, 286, 308, 309, 348, 378, 389, 390, 397, 399, 433, 472, 577, 619, 651, 660, 694, 717, 796, 814]}, "(0, ζ, 0)": {"ζ = 0": [0, 0, 0, 99, 105, 108, 115, 159, 159, 167, 167, 173, 192, 201, 223, 255, 279, 280, 305, 316, 322, 338, 341, 391, 396, 420, 451, 501, 577, 620, 640, 659, 662, 727, 798, 814], "ζ = 1/2*": [34, 45, 74, 90, 99, 109, 112, 144, 146, 158, 167, 175, 189, 205, 222, 247, 253, 290, 294, 318, 340, 345, 366, 393, 394, 415, 443, 487, 576, 619, 646, 662, 674, 725, 796, 815], "ζ = 1": [56, 70, 79, 87, 97, 110, 121, 135, 143, 149, 154, 176, 185, 208, 230, 230, 233, 286, 308, 309, 348, 378, 389, 390, 397, 399, 433, 472, 577, 619, 651, 660, 694, 717, 796, 814]}, "(0, 0, ζ)": {"ζ = 0": [0, 0, 0, 105, 108, 115, 128, 150, 167, 167, 173, 185, 201, 219, 220, 223, 257, 280, 306, 316, 322, 338, 374, 391, 396, 416, 420, 498, 618, 620, 638, 659, 662, 766, 785, 798], "ζ = 1/4*": [44, 63, 104, 106, 123, 126, 145, 147, 159, 162, 172, 196, 208, 222, 225, 237, 239, 290, 301, 314, 318, 340, 376, 387, 397, 412, 419, 460, 605, 636, 641, 646, 672, 760, 793, 794], "ζ = 1/2": [77, 77, 103, 103, 119, 119, 139, 139, 183, 183, 193, 193, 201, 201, 241, 241, 290, 290, 303, 303, 339, 339, 360, 360, 410, 410, 435, 435, 601, 601, 653, 653, 713, 713, 793, 793]}}, "density_of_states": {"bin_width_cm-1": 50, "percent_of_modes": [1, 8, 13, 14, 9, 6, 8, 8, 9, 2, 0, 2, 8, 3, 2, 5, 2]}, "mean_frequency_cm-1": 340, "mean_frequency_by_element_cm-1": {"Ce": 133, "Nb": 260, "O": 412}, "debye_temperature_of_the_mean_frequency_K": 652, "widest_gap_cm-1": 75, "branch_groups": [{"branches": 28, "range_cm-1": [0, 501], "kinetic_energy_percent": {"O": 61, "Ce": 21, "Nb": 18}}, {"branches": 8, "range_cm-1": [576, 817], "kinetic_energy_percent": {"O": 86, "Nb": 13}}], "zero_point_energy_meV_per_atom": 63.3, "vibrational_free_energy_meV_per_atom": {"50 K": 63, "100 K": 61, "200 K": 51, "298 K": 32, "600 K": -61, "1000 K": -240}, "vibrational_entropy_J_per_K_mol_atoms": {"50 K": 1.6, "100 K": 5.8, "200 K": 14.4, "298 K": 21.5, "600 K": 36.6, "1000 K": 48.8}, "isochoric_heat_capacity_J_per_K_mol_atoms": {"50 K": 3.5, "100 K": 9.0, "200 K": 15.9, "298 K": 19.4, "600 K": 23.2, "1000 K": 24.3}, "isochoric_specific_heat_at_298_K_J_per_g_K": 0.393, "mean_on_site_force_constant_N_per_m": {"Ce": 181, "Nb": 600, "O": 199}, "rms_displacement_along_one_axis_at_298_K_Å": {"Ce": 0.076, "Nb": 0.073, "O": 0.095}, "rms_displacement_along_one_axis_at_0_K_Å": {"Ce": 0.033, "Nb": 0.034, "O": 0.059}, "rms_displacement_by_axis_at_298_K_Å": {"Ce": {"a": 0.076, "b": 0.077, "c": 0.079}, "Nb": {"a": 0.075, "b": 0.085, "c": 0.066}, "O": {"a": 0.098, "b": 0.096, "c": 0.094}}}, "measured": ["Measured: highest zone-centre phonon 801.3 cm⁻¹ (polycrystal, Raman)."], "structure": {"cell": {"a": 7.322, "b": 11.452, "c": 5.206, "beta": 131.24}, "sites": [["Ce", "4e", 0, 0.1292, 0.25], ["Nb", "4e", 0, 0.6055, 0.25], ["O", "8f", 0.1519, 0.2946, 0.6617], ["O", "8f", 0.2388, 0.4666, 0.1856]], "relaxed_in": "r²SCAN+U (U = 1 eV on Ce)", "starting_structure": "a measured one from the Crystallography Open Database"}, "ground_state": {"method": "r²SCAN+U", "program": "dft", "energy_above_hull_meV_per_atom": 0, "magnetic_order": "ferromagnetic", "kind_of_order_is_decided_in_this_method": false}, "notes_on_the_results": {"notes": ["The zone's boundary is listed only where a wave doubles the cell. The softest mode there has 50% of its kinetic energy on Ce, 27% on Nb and 23% on O. O moves furthest.", "The forces are those of its calculated ferromagnetic order at 0 K.", "The remaining notes are on the crystal's structure and ground state.", "The magnetic order is undecided, since the lowest states are too close to rank with confidence.", "The gap depends on the order: in r²SCAN+U and on the same k-points, another state, with opposed spins and no net moment, has a gap that is 0.08 eV wider."]}, "run_times": {"this_property": ["r²SCAN+U single point, 85 runs (spin-polarised): from 40 s (12 atoms, 192 k-points) to 13 min (24 atoms, 96 k-points) on 16 vCPUs (AMD EPYC), summing to 7.4 h.", "PBEsol+U single point, 5 runs (12 atoms, spin-polarised): from 13 s (32 k-points, light settings) to 71 s (224 k-points) on 4 vCPUs (AMD EPYC), summing to 2.5 min.", "PBEsol+U search for the lowest filling of the orbitals, 2 runs (12 atoms, 16 k-points, spin-polarised, light settings): 10 to 21 s each on 4 vCPUs (AMD EPYC).", "PBEsol+U relaxation (12 atoms, 60 k-points, spin-polarised, 9 steps): 46 s on 16 vCPUs (AMD EPYC).", "PBEsol+U single point with band energies (12 atoms, 224 k-points, bands at 110 k-points, spin-polarised): 22 s on 16 vCPUs (AMD EPYC).", "PBEsol+U single point with band energies (12 atoms, 224 k-points, bands at 10 k-points, spin-polarised): 59 s on 4 vCPUs (AMD EPYC).", "PBEsol+U DFPT permittivity and Born charges with their ground state (12 atoms, 90 k-points, 144-point k-mesh for the field's response in a reduced basis, 400-point k-mesh for the sum of the electric susceptibility, spin-polarised): 3.6 min on 16 vCPUs (AMD EPYC).", "phonopy, phonon spectrum and thermal properties from given force constants (12 atoms): 5 s on 4 vCPUs (AMD EPYC).", "phonopy, phonon density of states from given force constants (12 atoms): 3 s on 4 vCPUs (AMD EPYC).", "phonopy, phonon dispersion from given force constants (12 atoms): 2 s on 4 vCPUs (AMD EPYC).", "Together these used 120 vCPU-hours."]}}